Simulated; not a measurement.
{"title": "Diffusion of Si through HfN, by N vacancies", "series": ["Guests in HfN, on the N site", "Si in conducting nitrides, on a non-metal's site"], "method": "Plane-wave PAW DFT in our DFT code, in a neutral periodic cell of the ideal crystal, of fixed size, at 0 K, with no zero-point energy or spin–orbit coupling. The learned potential PET-OMat-S 1.0 proposed starting structures, and gives none of the values. r²SCAN relaxed them with quicker settings: a 2×2×2 k-mesh, a smearing of 0.2 eV, coarser grids, larger cores for a host's late metals, and plane waves that fade out around 390 eV. r²SCAN's energies are single points at those structures, on a 6×6×6 mesh (interpolated from a coarser one) with that cutoff at 510 eV and a search for lower electronic and magnetic states, and are extrapolated from a smearing of 0.1 eV to none. PBEsol, RPBE and optB86b-vdW gave single points on the coarse mesh, with spin only where r²SCAN has moments and with those structures stretched to each one's own lattice, and take r²SCAN's correction for the mesh. HSE06 did likewise at r²SCAN's lattice, for r²SCAN's lowest form and highest saddle alone, though a hybrid on so coarse a mesh is unreliable in a conductor.", "search": "The potential found 8 forms and tried 69 paths between them. r²SCAN then made 7 relaxations, screened the saddles that could matter by single points, and made 3 climbing-image elastic bands, from bent starts. No saddle's vibrations were calculated. The search allows one vacancy, within 5.8 Å of the guest, and at most one host atom on a wrong site, so it leaves out clusters of vacancies. This is diffusion through the perfect lattice, while in a real film grain boundaries are often much faster.", "definitions": "The migration barrier is the highest saddle of the lowest path found on which the guest can travel without end, over the defect's lowest form. The pair has to travel as a whole, so the vacancy must also get round the guest, or leave it and come back. A binding energy is positive where the two attract. The activation energies are the highest saddle over the lone guest on its site, with and without the cost of making the vacancy, and hold at low temperature while few guests are paired. But where a vacancy costs less than the binding energy, most guests on these sites are paired in equilibrium, so the one with equilibrium vacancies counts from the pair, and equals the migration barrier. Clusters aren't allowed for. A guest that prefers another sort of site has to pay that difference too. A removed host atom goes to a reservoir at either of two limits. Each is where the host meets that pure element (hexagonal close-packed Hf; N₂ gas) or, if that comes first, where the other element's vacancies cost nothing. Each method has its own limits, which are named as in r²SCAN. These are outer bounds, which ignore antisites, the host's other compounds and any that the guest would form. A relaxation volume is by how much the defect would swell a free crystal, and directions are on the conventional cell's three axes.", "known_errors": "Against measurements, the main method's activation energies with equilibrium vacancies, taken at a pure element's chemical potential or midway between the two and not at these records' narrower limits, were 51% off on average (2.25 eV, and at worst 101% too high, for Mo in MoSi₂) for 10 cases in TiC, ZrC, NbC, NiAl, MoSi₂, TiSi₂, CoSi₂ and TiN, and 9 were too high. That misses our mark for the values. The other functionals erred alike. The cell's size and the search's limits explain a part. The rest, which wasn't tested, is probably that real samples are off stoichiometry, and diffuse by clusters of defects or along boundaries. So diffusion in a real film may be many decades faster. The barrier wasn't checked apart from the other terms. In tests, a final mesh 1.6 times as dense moved 9 barriers by 0.01 eV on average (0.4% of their size, and 0.03 eV at most), and 21 vacancies' formation energies by 0.03 eV on average (1.4% of their size, and 0.13 eV at most). Cells of twice the size moved 14 barriers by 0.09 eV on average (3.0% of their size, and 0.39 eV at most), and 12 vacancies' formation energies by 0.07 eV on average (2.3% of their size, and 0.29 eV at most). VASP in our DFT code's place moved 7 barriers by 0.01 eV on average (0.3% of their size, and 0.02 eV at most), and 4 vacancies' formation energies by 0.01 eV on average (0.3% of their size, and 0.02 eV at most). The search can miss a lower path or form. Of 53 routes that a test searched again, twice as hard and with other potentials, 4 ended with a saddle or a resting form over 0.1 eV lower, and 2 with one that much higher, by up to 23% of the barrier. Binding energies are less sure in proportion. The denser mesh moved 7 of them by 0.03 eV on average (9% of their size, and 0.06 eV at most), and the larger cells moved 10 by 0.04 eV (10%, and 0.14 eV at most).", "host": {"name": "HfN", "structure": "rock salt", "space_group": "Fm-3m (225)", "r²SCAN lattice constants, Å": [4.526, 4.526, 4.526], "r²SCAN bulk modulus, GPa": 282, "supercell": "128 sites, at least 12.8 Å from their images", "formation energy, eV per atom": {"r²SCAN": -1.88, "PBEsol": -1.88, "RPBE": -1.46, "optB86b-vdW": -1.88}, "r²SCAN mean Bader charges, e": {"Hf": 2.02, "N": -2.02}, "r²SCAN chemical potentials, in eV from the pure elements'": {"Hf-rich (where N vacancies cost nothing)": {"Hf": -0.43, "N": -3.33}, "N-rich (where Hf vacancies cost nothing)": {"Hf": -1.31, "N": -2.44}}}, "values": {"migration barrier, eV": {"r²SCAN": 3.5, "PBEsol": 3.62, "RPBE": 3.39, "optB86b-vdW": 3.55, "HSE06": 3.6}, "vacancy's formation energy, eV": {"against pure N": {"r²SCAN": 3.33, "PBEsol": 3.4, "RPBE": 2.54, "optB86b-vdW": 3.44}, "Hf-rich (where N vacancies cost nothing)": {"r²SCAN": 0.0, "PBEsol": 0.0, "RPBE": 0.0, "optB86b-vdW": 0.0}, "N-rich (where Hf vacancies cost nothing)": {"r²SCAN": 0.89, "PBEsol": 1.9, "RPBE": 0.77, "optB86b-vdW": 1.66}}, "activation energy with equilibrium vacancies, eV": {"Hf-rich (where N vacancies cost nothing)": {"r²SCAN": 3.5, "PBEsol": 3.62, "RPBE": 3.39, "optB86b-vdW": 3.55}, "N-rich (where Hf vacancies cost nothing)": {"r²SCAN": 4.17, "PBEsol": 5.29, "RPBE": 3.95, "optB86b-vdW": 4.98}}, "binding energy of the lowest pair, eV": {"r²SCAN": 0.21, "PBEsol": 0.23, "RPBE": 0.2, "optB86b-vdW": 0.23}, "activation energy at a fixed concentration of vacancies, eV": {"r²SCAN": 3.29, "PBEsol": 3.4, "RPBE": 3.19, "optB86b-vdW": 3.32}, "r²SCAN binding energy of a pair 5.54 Å apart, partly with the quicker settings, eV": 0.0, "the path's highest hop that moves the guest": {"in which": "the guest moves 3.06 Å", "its top over the lowest pair, eV": {"r²SCAN": 3.5, "PBEsol": 3.61, "RPBE": 3.39, "optB86b-vdW": 3.55, "HSE06": 3.6}}, "directions": "That barrier is for travel in all three dimensions.", "agreement": "r²SCAN, PBEsol, RPBE and optB86b-vdW put the migration barrier from 3.39 to 3.62 eV, a spread of 7% of r²SCAN's value."}, "rates": {"about": "Each is log₁₀ of a rate in s⁻¹, as ν exp(−E/kT) with that functional's energy. ν is 8 THz, the frequency in a sine-shaped well of the limiting hop's r²SCAN height, length and mass. That leaves out the entropy and the number of equivalent hops, which can add two or more decades, and an error of 0.1 eV is 0.75 decades at 400 °C.", "one pair's passages over the highest saddle": {"100 °C": {"r²SCAN": -34.3, "PBEsol": -36.0, "RPBE": -32.8, "optB86b-vdW": -35.1}, "400 °C": {"r²SCAN": -13.3, "PBEsol": -14.2, "RPBE": -12.4, "optB86b-vdW": -13.7}, "800 °C": {"r²SCAN": -3.5, "PBEsol": -4.1, "RPBE": -3.0, "optB86b-vdW": -3.8}}}, "the lowest form, in r²SCAN": {"form": "The guest is on a site of N, 0.04 Å from its centre. Empty site: N (4.5 Å from the guest).", "guest's nearest atoms' distances, Å": {"Hf": [2.4, 2.4, 2.4, 2.4, 2.4, 2.42]}, "guest's Bader charge, e": -1.75, "guest's Bader volume, Å³": 17.9, "guest's moment, μB": 0.0, "relaxation volume, Å³": 12.9, "atoms around the guest (x y z from it, Å)": "Hf 2.40 0.00 0.00; Hf -0.03 2.40 0.00; Hf -0.03 0.00 2.40; Hf -0.03 0.00 -2.40; Hf -0.03 -2.40 0.00; Hf -2.42 0.00 0.00; N 2.25 0.00 -2.31; N 2.25 -2.31 0.00; N 2.25 0.00 2.31; N 2.25 2.31 0.00; N -0.03 -2.30 -2.30; N -0.04 -2.30 2.30; N -0.04 2.30 -2.30; N -0.04 2.30 2.30; N -2.33 0.00 2.31; N -2.33 -2.31 0.00; N -2.33 2.31 0.00; N -2.33 0.00 -2.31"}, "the highest saddle, in r²SCAN": {"on a hop in which": "the guest moves 3.06 Å", "guest's nearest atoms' distances, Å": {"Hf": [2.21, 2.21, 2.65, 2.65, 2.65, 2.65]}, "guest's Bader charge, e": -1.28, "guest's Bader volume, Å³": 17.9, "guest's moment, μB": 0.0, "relaxation volume, Å³": 16.7, "atoms around the guest (x y z from it, Å)": "Hf -0.01 -1.57 1.57; Hf -0.01 1.57 -1.57; Hf 2.15 1.09 1.09; Hf 2.16 -1.09 -1.09; Hf -2.16 -1.09 -1.09; Hf -2.17 1.09 1.09; N 2.35 -1.23 1.23; N 2.35 1.23 -1.23; N -2.35 -1.23 1.23; N -2.35 1.23 -1.23"}, "path": {"about": "Energies here are r²SCAN's with the quicker settings, over form A, which is the lowest with the final ones. These hops can be repeated without end, and each round advances the guest by 1.6 Å along [0 1 -1] on average.", "forms": {"A": {"energy, eV": 0.0, "form": "The guest is on a site of N, 0.04 Å from its centre. Empty site: N (4.5 Å from the guest)."}, "B": {"energy, eV": 0.2, "form": "The guest is on a site of N, 0.01 Å from its centre. Empty site: N (5.5 Å from the guest)."}, "C": {"energy, eV": 0.1, "form": "The guest is on a site of N, 0.07 Å from its centre. Empty site: N (3.1 Å from the guest)."}}, "hops": [{"from": "A", "to": "B", "in which": "an atom of N moves 3.25 Å", "top, eV": 3.29}, {"from": "B", "to": "C", "in which": "an atom of N moves 3.22 Å", "top, eV": 3.52}, {"from": "C", "to": "C", "in which": "the guest moves 3.06 Å", "top, eV": 3.57}, {"from": "C", "to": "B", "in which": "an atom of N moves 3.22 Å", "top, eV": 3.52}, {"from": "B", "to": "A", "in which": "an atom of N moves 3.25 Å", "top, eV": 3.29}]}, "run_times": ["r²SCAN relaxation of the perfect supercell, in our DFT code (128 atoms): 129 s on 16 vCPUs (AMD EPYC).", "r²SCAN single points at the full cutoff, on the fine mesh with a search for lower electronic states, and on the coarse mesh, in our DFT code, 6 runs (127 to 128 atoms): 49 to 58 s each on one H100.", "single points in PBEsol, RPBE, optB86b-vdW, in our DFT code, 4 runs (127 to 128 atoms): 206 to 2,159 s each on 8 vCPUs (AMD EPYC, Intel Xeon).", "relaxations of a reference crystal or molecule in each functional, in our DFT code, 8 runs (2 to 8 atoms): 6 to 22 s each on 8 vCPUs (AMD EPYC).", "a search for forms and paths with the learned potential PET-OMat-S 1.0, which only proposes structures (127 atoms): 2,347 s on 8 vCPUs (AMD EPYC).", "a stretch of the search for the lowest path, which is many r²SCAN relaxations and elastic bands, in our DFT code, 2 runs (127 atoms): 5 to 2,916 s each on 16 vCPUs (AMD EPYC).", "r²SCAN single points at the full cutoff, on the fine mesh with a search for lower electronic states, and on the coarse mesh, in our DFT code, 2 runs (127 atoms): 1,460 to 1,799 s each on 32 vCPUs (AMD EPYC 9755, Intel Xeon).", "single points in HSE06, in our DFT code (127 atoms): 82 s on one H200.", "a search for single sites' forms with the learned potential PET-OMat-S 1.0, which only proposes structures, 2 runs (127 to 128 atoms): 49 to 258 s each on 4 vCPUs (AMD EPYC, Intel Xeon).", "r²SCAN relaxations of one site, in our DFT code, 2 runs (127 to 128 atoms): 124 to 230 s each on 8 vCPUs (AMD EPYC)."]}